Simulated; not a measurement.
{"formula": "Cs3TbF6", "space_group": "Fm-3m", "property": "elastic stiffness", "method": {"name": "r²SCAN, from the stresses under small strains with the atoms relaxed, at 0 K", "program": "our DFT code", "known_error": "In our tests of r²SCAN on semiconductors and insulators without moments, the bulk modulus was typically 6% from the measured one (167 crystals), and the shear modulus 4%, mostly too high (57)."}, "notes": ["The remaining notes are on the crystal's structure and ground state.", "A real form can lie above another if it is made at high pressure or temperature. DFT can also misrank two forms, as r²SCAN puts rutile above anatase, and hcp Co above bcc.", "Tb is calculated as trivalent, with its 4f electrons held in the core, so their moment and levels are left out. Its PAW file is pslibrary's, regenerated with an added f projector that was set by agreement with VASP.", "Tb's filled 4f level can really lie above the anions' bands, and narrow the gap greatly.", "The gap in r²SCAN is usually too narrow, unless a real 4f level lies inside it."], "caution": "Some of these results are doubtful; see the notes after them.", "structure": {"cell": {"a": 9.96}, "sites": [["Cs", "4a", 0, 0, 0], ["Cs", "8c", 0.25, 0.25, 0.25], ["Tb", "4b", 0.5, 0.5, 0.5], ["F", "24e", 0.2812, 0, 0]], "relaxed_in": "r²SCAN", "starting_structure": "a calculated one from the Materials Project"}, "values": {"bulk_modulus_GPa": null, "shear_modulus_GPa": null, "young_modulus_GPa": null, "poisson_ratio": null, "elastically_stable": null, "elastic_constants_GPa": null, "density_g_per_cm3": 4.52}, "ground_state": {"method": "r²SCAN", "program": "our DFT code", "energy_above_hull_meV_per_atom": 38, "magnetic_order_without_4f_moments": "none"}, "notes_on_the_results": {"notes": ["A strain of about 1% moves atoms by up to 0.25 Å, too far for the stresses to be taken as linear in it, so there are no reliable elastic constants. The crystal is very soft along that motion, or unstable. Atoms of the site Cs2, counting that element's sites in the structure's order, move furthest, one of them roughly along b, under the strain ε₂ = +1%, ε₅ = −1.5%.", "A linear fit to the stresses all the same gives, in GPa, C₁₁ = 61.6, C₁₂ = 6.6, C₄₄ = −24.7 (atoms relaxed under strains of about 1%). By those the crystal would be mechanically unstable. These numbers may be far off, and don't count as results.", "The remaining notes are on the crystal's structure and ground state.", "The crystal lies 38 meV per atom above another structure of this formula, one from OQMD in space group P2_1/c."]}, "run_times": {"this_property": ["Our DFT code, r²SCAN relaxation in a fixed cell for the elastic constants, 2 runs (10 atoms, 4×4×4 k-mesh, 6 steps): 25 to 30 s each on 4 vCPUs (AMD EPYC)."]}}